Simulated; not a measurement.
{"formula": "Sr2CuF6", "space_group": "Cmce", "property": "refractive index and optical absorption", "method": {"name": "r²SCAN by independent particles, moved to HSE06's gap, without excitons, local fields, phonons or spin–orbit coupling", "program": "dft", "known_error": "We have no test on magnets, and in our tests on 54 other crystals with direct gaps over 1.2 eV, it missed the refractive index measured below the gap by 3% on average."}, "notes": ["The onsets share the error of HSE06's gap. In our tests on 44 magnetic insulators of 3d metals, HSE06 missed the measured gap, mostly an edge of absorption, by 0.7 eV on average, and was usually too wide.", "Coordinates of k are in the reciprocal axes of the conventional cell.", "The remaining notes are on the crystal's structure and ground state.", "r²SCAN can choose the wrong magnetic order, or give one to a crystal that really has none."], "caution": "Some of these results are doubtful; see the notes after them.", "values": {"refractive_index_at_long_wavelengths": 1.45, "electronic_permittivity": 2.1, "refractive_index_at_589_nm": 1.45, "refractive_index_at_589_nm_by_polarisation": {"along a": 1.46, "along b": 1.45, "along c": 1.45}, "birefringence_at_long_wavelengths": 0.013, "birefringence_at_589_nm": 0.014, "abbe_number": 100, "onset_of_direct_absorption_at_1_per_μm_eV": 7.61, "onset_above_band_gap_eV": 2.06, "onset_of_direct_absorption_at_10_per_μm_eV": 7.88, "direct_absorption_at_589_nm_per_μm": 0, "efficiency_of_an_ideal_solar_cell_0.5_μm_thick_by_direct_absorption_percent": 0.0}, "structure": {"cell": {"a": 16.401, "b": 5.72, "c": 5.716}, "sites": [["Sr", "8d", 0.3384, 0, 0], ["Cu", "4a", 0, 0, 0], ["F", "8e", 0.25, 0.2564, 0.25], ["F", "16g", 0.0805, 0.1667, 0.1671]], "relaxed_in": "r²SCAN", "starting_structure": "a measured one from the Crystallography Open Database"}, "ground_state": {"method": "r²SCAN", "program": "dft", "energy_above_hull_meV_per_atom": 2, "magnetic_order": "ferromagnetic", "kind_of_order_is_decided_in_this_method": false}, "notes_on_the_results": {"notes": ["Every transition is moved up by 3.32 eV, which makes the least direct gap 5.94 eV, as in HSE06. The band gap in HSE06 is 5.54 eV, and without a phonon or the flip of a spin nothing is absorbed between the two.", "The transition across r²SCAN's least direct gap, at a point near k = (1, 0.27, 0), is forbidden or nearly so: its Kane energy 2|p|²/m is under 0.01 eV. No transition at that point up to 3.0 eV higher has a mean Kane energy of 1 eV.", "Direct absorption that is under 1 per μm, but can still matter in a thick piece, begins at the least direct gap of 5.94 eV.", "Some polarisation reaches 1 per μm at 5.95 eV, but from 5.99 to 7.59 eV none does, and only at 7.61 eV do they all. By axis, it is first reached at 5.95 eV along a, 7.61 eV along b and 7.61 eV along c.", "Up to 13 eV, the mean ε₂, smoothed, has peaks of 0.69 at 8.1 eV, 0.58 at 8.9 eV and 1.3 at 9.5 eV.", "The shift exceeds the gap that it corrects, so the strength of the absorption near the edge is uncertain. Where that absorption is strong, the index is uncertain too, even at long wavelengths. In a magnet one shift for all transitions is crude, and those within an ion's own shell, which colour many such crystals, are missing.", "A weaker band lies below the main absorption, and the onset at 1 per μm may be either's.", "The remaining notes are on the crystal's structure and ground state.", "Learned potentials relaxed some other structures of this formula and put them higher, and DFT didn't calculate them, so one may still be lower.", "The magnetic order is undecided, since the lowest states are too close to rank with confidence.", "Without a U, the gap in r²SCAN of a compound with moments on an open d shell can be several times too narrow."]}, "run_times": {"this_property": ["HSE06 single point with band energies (18 atoms, 36 k-points, bands at 2 k-points, spin-polarised): 1.7 min on 16 vCPUs (AMD EPYC).", "r²SCAN single point with independent-particle optics, 2 runs (18 atoms, 160 k-points, spin-polarised): 20 s (1 k-point for the optics, 50 empty bands) and 14 min (77 empty bands) on 16 vCPUs.", "Together these used 4.2 vCPU-hours."]}}